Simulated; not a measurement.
{"material": "amorphous H₃₇C₃₅B₂₈ at 2.288 g/cm³", "family": "covalent amorphous films", "design": {"base": "C", "second": "B", "second_percent": 28, "third": "H", "third_percent": 37, "fourth": null, "fourth_percent": 0, "packing": 100}, "nominal_atomic_percent": {"B": 28.0, "C": 35.0, "H": 37.0}, "method": "Learned potentials (NEPs) cooled 6 melts of about 135 atoms (starting temperature 3600 to 3900 K) at 7.8 to 540 K/ps, at the design's density. Of several coolings of each, the amorphous one of lowest energy was annealed by the learned potential PET-MAD. The amorphous ones were 6 from NEP89. r²SCAN+rVV10 then relaxed each glass's atoms at 0 K. Springs hindered gas molecules from forming while it was hot, and where there is Si they also hinder any O from bonding to C or H. The density is an input. So fast a quench leaves far more dangling bonds than a real film has, and the composition may really crystallise or unmix. VASP then calculated the cells in r²SCAN+rVV10 at one k-point, without spin. A cell counts as relaxed if no force is over 0.15 eV/Å. A learned potential proposes how the ions follow a strain or a field, and directions in which it slides are pinned. That can leave one cell's modulus a fifth too high. The moduli are Voigt's averages, an upper bound. Neighbours are counted within 0.4 Å of the sum of their covalent radii but not across four-membered rings, and their means are over the atoms other than hydrogen. The mean bond length averages each kind of bond's median, and leaves out bonds to hydrogen. The formation energy is from the elements' crystals and molecules, whose runs had their own cutoff and k-meshes, with no correction. The electrons' responses are plain r²SCAN's. The spectrum is of independent electrons on a finer mesh, with the empty bands raised by HSE06's shift. The index is at 633 nm, from ε∞ in a finite field, with that spectrum's dispersion. A defect's absorption can pull a cell's index below √ε∞.", "check_against_measurements": {"summary": "Against measurements on deposited films, at their measured densities, this method's mean error, and its root-mean-square error in a change, were: Young's modulus 15% high and 31% (9 cases, and 4 with no value); index 31% high and 76% (10 cases, and 7 with no value); dielectric constant κ 4% low and 23% (13 cases, and 1 with no value). Over amorphous materials of all sorts, they were 1% high and 2% for 50 bond lengths, and 1% high and 13% for 53 coordination numbers. The index did no better than predicting no change. No formation energy or thermal conductivity was compared.", "properties": {"Young's modulus": {"bar": "missed, with an error in a change of 31%, against a bar of 22% and 143% for predicting no change", "least_change_taken_as_resolved": "37%"}, "dielectric constant κ": {"bar": "missed, with an error in a change of 23%, against a bar of 15% and 40% for predicting no change", "least_change_taken_as_resolved": "27%"}, "mean bond length": {"bar": "missed, with an error in a change of 2.7% among films, against a bar of 2% and 22% for predicting no change", "least_change_taken_as_resolved": "4%"}, "mean coordination number": {"bar": "missed, with an error in a change of 13% (15% among films), against a bar of 10% and 69% for predicting no change", "least_change_taken_as_resolved": "17%"}}, "failed": {"refractive index": "an error in a change of 76%, against a bar of 3.5% and 18% for predicting no change"}}, "density_g_per_cm3": {"mean": 2.288, "standard_error": 0.0, "cells": 6}, "youngs_modulus_gpa": {"mean": 292.98, "standard_error": 6.407, "cells": 6}, "refractive_index": {"mean": 2.731, "standard_error": 0.059, "cells": 4}, "static_dielectric_constant": {"mean": 8.159, "standard_error": 0.41, "cells": 3}, "mean_coordination": {"mean": 4.398, "standard_error": 0.05, "cells": 6}, "mean_bond_length_angstrom": {"mean": 1.615, "standard_error": 0.005, "cells": 6}, "formation_energy_ev_per_atom": {"mean": 0.249, "standard_error": 0.005, "cells": 6}, "pressure_gpa": {"mean": 22.62, "standard_error": 0.817, "cells": 6}, "reuss_lower_bound_on_youngs_modulus_gpa": 279.177, "neighbours": {"B": {"B": {"number": 2.344, "median_distance_angstrom": 1.761}, "C": {"number": 2.084, "median_distance_angstrom": 1.58}, "H": {"number": 0.379, "median_distance_angstrom": 1.295}}, "C": {"B": {"number": 1.671, "median_distance_angstrom": 1.58}, "C": {"number": 1.534, "median_distance_angstrom": 1.511}, "H": {"number": 0.866, "median_distance_angstrom": 1.084}}, "H": {"B": {"number": 0.288, "median_distance_angstrom": 1.295}, "C": {"number": 0.819, "median_distance_angstrom": 1.084}}}, "notes_on_the_results": {"remarks": ["Cell 3 gave no ions' response. The learned potential, which proposes the ions' moves, kept sliding into other minima.", "HSE06's highest filled and lowest empty levels at Γ, which may be a defect's, lie 1.74, 2.07, 1.07, 1.60 eV apart in the cells. It puts the six levels on each side of the gap 0.72 eV further apart, on average, than r²SCAN does.", "The cells' own indices are 2.710, 2.696, 2.900, 2.637.", "These cells' mean spectrum absorbs at the index's wavelength (α is about 70,000 cm⁻¹), so that figure is the real part."]}, "run_times": ["melt and quenches on learned NEPs in LAMMPS, and an anneal on PET-MAD-S 1.6, 6 runs (133 to 136 atoms): 9,072 to 10,923 s each on 4 vCPUs (AMD EPYC).", "r²SCAN+rVV10 relaxation in VASP, 6 runs (133 to 136 atoms): 399 to 1,210 s each on 16 vCPUs (AMD EPYC, Intel Xeon).", "r²SCAN response to a field in VASP, 4 runs (135 to 136 atoms): 341 to 740 s each on 16 vCPUs (AMD EPYC, Intel Xeon).", "r²SCAN+rVV10 force constants in VASP, 3 runs (135 to 136 atoms): 536 to 1,068 s each on 16 vCPUs (AMD EPYC).", "r²SCAN+rVV10 elastic constants in VASP, 6 runs (133 to 136 atoms): 945 to 3,603 s each on 16 vCPUs (AMD EPYC, Intel Xeon).", "HSE06 levels in VASP, 4 runs (135 to 136 atoms): 53 to 91 s each on 16 vCPUs (AMD EPYC, Intel Xeon).", "r²SCAN optical spectrum in VASP, 4 runs (135 to 136 atoms): 239 to 394 s each on 16 vCPUs (AMD EPYC).", "r²SCAN+rVV10 force constants in VASP, with no result: 679 s on 16 vCPUs (AMD EPYC)."]}